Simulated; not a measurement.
{"formula": "Au2GeTe", "space_group": "R-3m", "property": "orbital make-up of the electronic states", "method": {"name": "r²SCAN, with Löwdin's projections of the states", "program": "our DFT code", "known_error": "In our tests on 61 crystals, our DFT code and VASP agreed within 0.05 eV on a centre and 1 point on a share nine times in ten, but another choice of orbitals often changes a share by 10 to 60% of itself, and typically moves a centre by 0.1 eV, or by 0.3 for an early metal's d and 0.7 for a metal's p."}, "notes": ["Our DFT code projects the states on free atoms' orbitals, made orthogonal by Löwdin's method, and our own script averages over energy, so counts and shares are approximate.", "A shell's centre is the mean energy of the middle 80% of its filled states, over all its element's atoms, and its marks are the means around their 10% and 90% points. Its count includes its share of the bonds, so a formally empty shell has one too.", "Energies are from the Fermi level, and states are counted down to −12 eV, or −17 for Ge 4s, Ge 4p, Te 5s and Te 5p. A shell may have gaps between its marks, so its centre is a mean and needn't be a level. Weight in a distant band can pull a mark far out, and the centre too.", "Densities of states are of both spins, and are converged to about 5%, except beside narrow peaks and in dips. Those at the Fermi level are averaged over about 0.1 eV, so beside a steep edge they take in its tail.", "The rest of the states lies in shells that aren't named, such as most elements' outer s, or in no orbital, as between the atoms. Most metals' empty p shells aren't projected on, so their neighbours' counts and shares take in part of that weight.", "These states are calculated without spin–orbit coupling, which would split Au 5d and Te 5p."], "structure": {"cell": {"a": 4.045, "c": 18.197}, "sites": [["Au", "6c", 0, 0, 0.2609], ["Ge", "3a", 0, 0, 0], ["Te", "3b", 0, 0, 0.5]], "relaxed_in": "r²SCAN", "starting_structure": "a calculated one from the Alexandria database"}, "values": {"filled_shells": {"Au 5d": {"electrons_per_atom": 9.6, "centre_eV": -4.75, "lower_mark_eV": -6.0, "upper_mark_eV": -3.2}, "Ge 4s": {"electrons_per_atom": 1.7, "centre_eV": -8.45, "lower_mark_eV": -10.2, "upper_mark_eV": -2.1}, "Ge 4p": {"electrons_per_atom": 2.7, "centre_eV": -3.75, "lower_mark_eV": -6.7, "upper_mark_eV": -0.6}, "Te 5s": {"electrons_per_atom": 1.9, "centre_eV": -11.64, "lower_mark_eV": -12.7, "upper_mark_eV": -5.1}, "Te 5p": {"electrons_per_atom": 4.3, "centre_eV": -3.49, "lower_mark_eV": -6.4, "upper_mark_eV": -0.5}}, "states_at_the_fermi_level_per_eV_per_atom": 0.45, "mean_states_per_eV_per_atom_in_ranges_from_the_fermi_level": {"−1.5 to 0 eV": 0.47, "−0.3 to 0 eV": 0.46, "0 to 0.3 eV": 0.41, "0 to 1.5 eV": 0.41}, "shares_at_the_fermi_level_percent": {"Te 5p": 39, "Ge 4p": 28, "Au 5d": 15, "Ge 4s": 4, "Te 5s": 1, "the rest": 12}, "states_at_the_fermi_level_per_eV_per_atom_of_its_element": {"Au 5d": 0.14, "Ge 4s": 0.071, "Ge 4p": 0.51, "Te 5s": 0.023, "Te 5p": 0.72}}, "ground_state": {"method": "r²SCAN", "program": "our DFT code", "energy_above_hull_meV_per_atom": 136, "magnetic_order": "none"}, "notes_on_the_results": {"notes": ["Within 1.5 eV of the Fermi level the density of states, per eV and atom and averaged over about 0.1 eV, is highest (0.50) at −1.05 eV. Within 1.5 eV of the Fermi level it is lowest (0.31) at the upper end of that range."]}, "run_times": {"this_property": ["Our DFT code, r²SCAN single point with density of states (4 atoms, 10×10×10 k-mesh, 19×19×19 k-mesh for the density of states): 8 s on 16 vCPUs (AMD EPYC)."]}}